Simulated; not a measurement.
{"formula": "YSe", "space_group": "P6_3/mmc", "property": "plasma frequency and Fermi velocity", "method": {"name": "r²SCAN", "program": "The DFT code and BoltzTraP2 26.3.1", "known_error": "In our tests on 28 metals, its plasma frequencies missed the measured ones by 13% in the median and were mostly too high, most of all in the magnets Fe and FeSn, at 1.7 and 2.6 times the measured."}, "notes": ["BoltzTraP2 interpolated the bands from 612 irreducible k-points. The sums over the Fermi surface are at 300 K, without spin–orbit coupling. The plasma frequency is Drude's, unscreened. All electrons are taken to have one mean free path λ, which isn't calculated. Correlations that make electrons heavier are left out."], "values": {"plasma_frequency_eV": 2.68, "rms_fermi_velocity_1e5_m_per_s": 4.74, "resistivity_times_mean_free_path_1e-16_ohm_m2": 36.1, "lowest_plasma_frequency_eV": 2.02, "highest_plasma_frequency_eV": 2.95, "resistivity_times_mean_free_path_along_best_axis_1e-16_ohm_m2": 32.1, "resistivity_times_mean_free_path_along_worst_axis_1e-16_ohm_m2": 48.1}, "structure": {"cell": {"a": 4.011, "c": 13.836}, "sites": [["Y", "4f", "1/3", "2/3", 0.6164], ["Se", "2a", 0, 0, 0], ["Se", "2c", "1/3", "2/3", 0.25]], "relaxed_in": "r²SCAN", "starting_structure": "a calculated one from the Open Quantum Materials Database"}, "ground_state": {"method": "r²SCAN", "program": "dft", "energy_above_hull_meV_per_atom": 0, "magnetic_order": "none"}, "notes_on_the_results": {"notes": ["The plasma frequency is 2.95 eV in the ab plane and 2.02 along c, with a root mean square of 2.68. On their own k-mesh, these sums have 0.29 states per eV and atom at the Fermi level.", "The resistivity times λ is 32.1 × 10⁻¹⁶ Ω m² in the ab plane and 48.1 along c, with a harmonic mean of 36.1."]}, "run_times": {"this_property": ["r²SCAN single point with band energies, 2 runs (8 atoms, 300 k-points): 15 s (bands at 57 k-points) and 18 s (bands at 90 k-points) on 4 vCPUs (AMD EPYC).", "r²SCAN single point with band energies, 5 runs (8 atoms, 300 k-points): from 8 s (bands at 224 k-points) to 15 s (bands at 612 k-points) on 16 vCPUs (AMD EPYC), summing to 55 s.", "BoltzTraP2, band interpolation and Boltzmann transport, 4 runs (8 atoms, 6 bands): from 5 s (57 irreducible k-points) to 8 s (612 irreducible k-points) on 4 vCPUs (AMD EPYC), summing to 23 s.", "Together these used 18 vCPU-minutes."]}}